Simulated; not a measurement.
{"series": "The residual resistivity of metals with Sb on sites of the host, about 12 for each 100 of all the crystal's sites", "what_changes": "the host", "about": "These values are gathered from the members' own records, and the series may have further members that aren't given here. A pair of members is compared in the methods that have both. The methods disagree on it if two put it in opposite orders, each by more than any stated margin, and it's otherwise too close to tell if one is within that margin. Signs are counted likewise. A percentage is null where the mean size is within the margin. Agreement between methods doesn't show that they're right.", "quantities": [{"quantity": "the residual resistivity, in µΩ·cm", "methods_and_checks": ["The Kubo–Greenwood formula on plane-wave DFT in VASP, with our own extrapolation from an added scattering rate η to none, in three random supercells of about 200 sites, with their atoms at rest after relaxations by a learned potential and then PBEsol. The cells' scatter leaves a value unsure by several per cent or more, in all the methods alike, so close members' order is unsure. We didn't calculate whether a crystal would hold so much disorder. We compared about 680 of our results with about 3 defects for each 100 sites, in PBEsol, with the dilute limit by another method and program, which they needn't match exactly. In hosts with ample carriers, about 530 defects with no spin gave a median of 0.99 times that limit, with four fifths between 0.78 and 1.22 times, and all between 0.3 and 2.5. Another 70 weak scatterers, whose limit is under 5 µΩ·cm, gave 0.8 to 2.3 times, and 34 that were run with spin 0.2 to 1.9. In semimetals and other hosts with few carriers, 46 gave 0.1 to 3.3 times. That leaves out the cases that we call unresolved and ten whose guests lay in another place, and no larger amount was compared. The functionals share these errors, so their spread is no bound on them. This method narrowly passed its lab check on crystals. r²SCAN (or PBEsol, for three with moments) was off by a factor of 1.32 on average, where our limit for passing is 1.35, against the measured residual resistivities of 21 crystals with 2 to 26% of vacancies or solutes. It gave 0.6 to 1.3 times the measured value, but 3.5 times for one nitride whose perfect crystal is unstable. It put in the right order all ten pairs that differ only in amount, and whose measured values differ by over 20%. None had interstitials or exchanged atoms, and none was of NiAl, TiN, Ru, Mo, Rh or Ir."], "members": [{"member": "Cu (fcc), with 12.0 for each 100 of all its sites", "note": "In the relaxation up to 25% of a cell's atoms on sites moved by over 0.6 Å, so the lattice has partly rebuilt itself, and the name says only how it began. A cell changed its shape by 6%, which a film's surroundings might not allow.", "r²SCAN": 46.1, "PBEsol": 43.1, "LDA": 43.1}, {"member": "Al (fcc), with 12.0 for each 100 of all its sites", "note": "A cell changed its shape by 4%, which a film's surroundings might not allow.", "r²SCAN": 11.3, "PBEsol": 10.2, "LDA": 10.2}, {"member": "Ir (fcc), with 12.0 for each 100 of all its sites", "r²SCAN": 60.2, "PBEsol": 57.7, "LDA": 56.9}, {"member": "Mo (bcc), with 12.0 for each 100 of all its sites", "r²SCAN": 108.0, "PBEsol": 99.8, "LDA": 98.1}, {"member": "Rh (fcc), with 12.0 for each 100 of all its sites", "r²SCAN": 48.0, "PBEsol": 47.0, "LDA": 46.7}, {"member": "Ru (hcp), with 12.0 for each 100 of all its sites", "r²SCAN": 93.9, "PBEsol": 92.1, "LDA": 90.9}, {"member": "Ta (bcc), with 12.0 for each 100 of all its sites", "r²SCAN": 88.5, "PBEsol": 83.6, "LDA": 82.0}, {"member": "W (bcc), with 12.0 for each 100 of all its sites", "note": "Spin–orbit coupling, which these values lack, raised the resistivity of a lone defect of their sort by 51% in our other runs.", "r²SCAN": 118.0, "PBEsol": 113.0, "LDA": 112.0}], "agreement": {"margin": 2.0, "all methods": {"on_each_member's_sign": {"agree": 8, "disagree": 0}, "on_each_pair's_order": {"agree": 27, "disagree": 0, "too_close_to_tell": 1}}, "PBEsol against r²SCAN": {"on_each_member's_sign": {"agree": 8, "disagree": 0}, "on_each_pair's_order": {"agree": 27, "disagree": 0, "too_close_to_tell": 1}, "mean_difference": -3.44, "mean_absolute_difference_as_percent_of_the_mean_size": 4.8, "mean_absolute_difference_in_changes_between_members_as_percent_of_their_mean_size": 6.5}, "LDA against r²SCAN": {"on_each_member's_sign": {"agree": 8, "disagree": 0}, "on_each_pair's_order": {"agree": 27, "disagree": 0, "too_close_to_tell": 1}, "mean_difference": -4.26, "mean_absolute_difference_as_percent_of_the_mean_size": 5.9, "mean_absolute_difference_in_changes_between_members_as_percent_of_their_mean_size": 7.9}}}]}